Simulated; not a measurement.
{"formula": "Yb3InC", "space_group": "Pm-3m", "property": "Bader charges", "method": {"name": "r²SCAN, with Bader's analysis of the density", "program": "our DFT code", "known_error": "In our tests on over 100 crystals, our DFT code's and VASP's mean charges of an element differed by 0.01 e in the median, and by about 0.3 e at most, in perchlorates, where our DFT code's match a calculation with all the electrons."}, "notes": ["A Bader charge is not an oxidation state: in a salt it's usually smaller, and in an alloy it also counts how the atoms share the space.", "Our own script averages the atoms' charges, and gives any maximum of the density on a bond between two like atoms of a non-metal or metalloid to those atoms.", "Electrons between the atoms, as in an electride, count as an atom's unless the density has a maximum there.", "The values leave out spin–orbit coupling.", "The remaining notes are on the crystal's structure and ground state.", "r²SCAN binds trivalent Yb too weakly, by about 0.6 eV for each Yb atom beyond its usual error, and divalent YbCl₂ by 0.4, in our tests against measurement. It also puts Yb's filled 4f levels too high, which narrows the gap of a compound of divalent Yb or closes it.", "r²SCAN can give a metal moments that are too large, or that the real one lacks, and can choose the wrong order."], "caution": "The crystal's structure or ground state is in some doubt; see the notes after the results.", "structure": {"cell": {"a": 4.887}, "sites": [["Yb", "3c", 0, 0.5, 0.5], ["In", "1a", 0, 0, 0], ["C", "1b", 0.5, 0.5, 0.5]], "relaxed_in": "r²SCAN", "starting_structure": "a calculated one from the Materials Project"}, "values": {"mean_charges_e": {"Yb": 1.36, "In": -1.95, "C": -2.12}, "mean_basin_volumes_Å3": {"Yb": 17.9, "In": 44.5, "C": 18.6}}, "ground_state": {"method": "r²SCAN", "program": "our DFT code", "energy_above_hull_meV_per_atom": 48, "magnetic_order": "ferromagnetic"}, "notes_on_the_results": {"notes": ["The remaining notes are on the crystal's structure and ground state.", "One compound that might be among its lowest competing phases, Yb₂₈In₁₁ (structure by analogy, space group Imm2, with 39 atoms in its primitive cell), went uncalculated, so the energy above the hull may be too low.", "Spin–orbit coupling takes the ground state's density of states at the Fermi level from 2.33 to 3.20 per eV per atom. So large a change may come from a sharp peak, and is then unreliable."]}, "run_times": {"this_property": ["Our DFT code, r²SCAN single point with Bader charges (5 atoms, 686 k-points, spin-polarised): 38 s on 4 vCPUs (AMD EPYC)."]}}